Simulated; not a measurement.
{"formula": "AlAs", "space_group": "F-43m", "property": "point defect", "of": {"defect": "C on As's site"}, "method": {"name": "r²SCAN supercell at one k-point, searched from several starting structures in PBEsol, corrected for its size, and set against HSE06's band edges, with the energies of the states that are stable or nearly so from a larger supercell of 128 atoms", "program": "VASP 6.6.1, with our DFT code for the band edges and the permittivity, and pydefect 0.10.1 for the correction", "known_error": "Twenty-four acceptors' levels were 0.26 eV from measured ones on average, and mostly too deep; formation energies were 0.5 eV off for Schottky and Frenkel pairs, nearly all in halides, and a like calculation of neutral oxygen vacancies was 0.8 eV off; those tests had no larger supercell, with which 21 acceptors' error fell from 0.22 to 0.16 eV."}, "notes": ["Charges from +1 to −1 were calculated, in a supercell of 54 atoms whose images lie 12.0 Å apart. There, at one mean-value k-point, away from Γ, VASP relaxed eight defect structures with PBEsol, and then, with r²SCAN, the best at each charge that the defect held. A relaxation stops, often at its first step in the second functional, once it is predicted to gain under 4 meV more in the first or 8 meV in the second, and that gain is counted. One that runs out of steps may have up to 50 meV left. The size correction (after Kumagai and Oba) uses a static permittivity of 10.2.", "Only the nearest neighbours are listed, so longer bonds may be left out.", "The remaining notes are on the crystal's structure and ground state.", "The gap in r²SCAN is typically 20 to 30% too narrow, by our tests."], "caution": "Some of these results are doubtful; see the notes after them.", "values": {"host_band_gap_eV": 2.09, "stable_charges": [0, -1], "transition_levels": [{"charges": "0/-1", "above_valence_band_eV": 0.1, "below_conduction_band_eV": 2.0, "kind": "shallow acceptor"}], "formation_energy_with_fermi_level_at_valence_band_top_eV": {"0": 2.09, "-1": 2.19}, "formation_energy_with_fermi_level_in_mid_gap_eV": 1.14, "growth_for_these_energies": {"favours_the_defect": "most", "chemical_potentials_from_elements_at_0_K_eV": {"C": 0.0, "As": -0.87}, "in_equilibrium_with": ["elemental C", "solid Al₄C₃ from the Materials Project"]}}, "structure": {"cell": {"a": 5.678}, "sites": [["Al", "4a", 0, 0, 0], ["As", "4c", 0.25, 0.25, 0.25]], "relaxed_in": "r²SCAN", "starting_structure": "a measured one from the Crystallography Open Database"}, "ground_state": {"method": "r²SCAN", "program": "our DFT code", "energy_above_hull_meV_per_atom": 0, "magnetic_order": "none"}, "notes_on_the_results": {"notes": ["Aligned by the mean electrostatic potential, HSE06's valence-band top lies 0.24 eV below r²SCAN's, and its conduction-band bottom 0.05 eV above r²SCAN's, whose gap is 1.81 eV with the supercell's settings. Unless it is said below, a deep level stays put while those edges move, so its depth changes by that edge's shift.", "With r²SCAN, VASP also relaxed the states that are stable or nearly so in a larger supercell, of 128 atoms whose images lie 16.1 Å apart, and corrected them likewise. That changed their energies by −0.17 eV at −1. The results include those changes, while the structures and any other state's energy are the first cell's. Counting from the valence-band top, the first cell alone gave (0/−1) shallow, about 0.096 eV from the valence-band top by a hydrogen-like model. A still larger cell might move the formation energy by up to as much again, either way.", "The level (0/−1) is shallow: no deeper state of its hole was found by a search that began in PBEsol, and a hydrogen-like model with a calculated band mass of 0.73 free-electron masses binds it by roughly 0.096 eV.", "At a charge of −1, it has 4 Al at 2.04 Å, where As had 4 Al at 2.46 Å.", "With the Fermi level at the valence-band top, the formation energy is 3.93 eV at a charge of +1. By these runs that charge is never stable, and in a larger cell the defect may not keep it."]}, "run_times": {"this_property": ["Our DFT code, r²SCAN single point (2 atoms, 6×6×6 k-mesh): 4 s on 4 vCPUs (AMD EPYC).", "Our DFT code, HSE06 single point with band energies (2 atoms, 6×6×6 k-mesh, bands at 1 k-point): 5 s on 16 vCPUs (AMD EPYC).", "Our DFT code, r²SCAN single point with band energies (2 atoms, 7×7×7 k-mesh, bands at 4 k-points): 5 s on 4 vCPUs (AMD EPYC).", "Our DFT code, r²SCAN DFPT Γ-point phonons, permittivity and Born charges with their ground state (2 atoms, 7×7×7 k-mesh, 7×7×7 k-mesh for the density and further k-points of its own for the field's response): 6 s on 4 vCPUs (AMD EPYC).", "pydefect, finite-size charge corrections, 8 runs: 2 to 3 s each on 4 vCPUs (Intel Xeon), summing to 17 s.", "Its runs, timed or not, include those on the perfect crystal, and any on an element, but not those behind its hull of competing phases."]}}